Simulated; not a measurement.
{"formula": "CaSiCl", "space_group": "R-3m", "property": "relaxed structure and formation energy", "method": {"name": "r²SCAN+rVV10", "program": "dft", "known_error": "On layered crystals in our tests, it missed measured formation enthalpies by 0.08 eV per atom and volumes by 1.9% on average. Its competing phases and elements may have used any of our builds. Put on one zero, their energies agreed within 0.13 meV per atom in nine of ten, but about one magnetic run in fifty ended in another state."}, "notes": ["A learned potential took the relaxation's first steps, and DFT finished it. No distortion of lower symmetry was looked for, except any that an order of spins or orbitals brings, so the crystal may be unstable against one.", "The hull is built from a list of measured and predicted phases of these elements, in the same method. Most of those were relaxed by a learned potential and then loosely by DFT, which in a few left the potential's cell as it was.", "The formation energy is relative to fcc Ca, diamond Si and Cl₂ molecules.", "Our list of phases has no other structure of this formula, so none was compared."], "caution": "Some of these results are doubtful; see the notes after them.", "values": {"formation_energy_eV_per_atom": -1.57, "energy_above_hull_meV_per_atom": 56, "cohesive_energy_eV_per_atom": 4.35, "band_gap_eV": 0.16, "gap_is_direct": false, "least_direct_gap_eV": 1.47, "density_g_per_cm3": 2.38, "volume_Å3_per_atom": 24.11, "magnetic_order": "none", "dimensions_of_bonding": 2, "is_polar": false, "nearest_neighbours_Å": {"Si–Si": 2.43, "Ca–Cl": 2.7}, "neighbours": {"Ca": "3 Cl at 2.70 Å and 3 Si at 3.05 Å", "Si": "3 Si at 2.43 Å and 3 Ca at 3.05 Å", "Cl": "3 Ca at 2.70 Å"}, "shortest_distances_of_other_pairs_Å": {"Ca–Ca": 3.92}, "lowest_mixture_of_other_formulas": [{"formula": "CaSi2", "space_group": "R-3m", "share_of_atoms": 0.5, "formation_energy_eV_per_atom": -0.444, "structure_is_from": "the Materials Project"}, {"formula": "CaCl2", "space_group": "Pbca", "share_of_atoms": 0.5, "formation_energy_eV_per_atom": -2.808, "structure_is_by_analogy": true}], "energy_above_that_mixture_meV_per_atom": 56}, "structure": {"cell": {"a": 3.921, "c": 32.597}, "sites": [["Ca", "6c", 0, 0, 0.0763], ["Si", "6c", 0, 0, 0.347], ["Cl", "6c", 0, 0, 0.2119]], "relaxed_in": "r²SCAN+rVV10", "before_relaxation": {"source": "a calculated one from the Alexandria database", "space_group": "R-3m", "cell": {"a": 3.952, "c": 34.644}, "sites": [["Ca", "6c", 0, 0, 0.072], ["Si", "6c", 0, 0, 0.3463], ["Cl", "6c", 0, 0, 0.2185]]}}, "notes_on_the_results": {"notes": ["With a gap as narrow as this crystal's, r²SCAN+rVV10 can put the wrong valley lowest, as it does in Ge.", "Through its 3 Cl, Ca shares corners with 6 Ca (Ca–Cl–Ca 93°). That count leaves out Si.", "The strongest bonds, judged by their lengths, form layers, and the shortest contact between those is Cl–Cl at 3.72 Å.", "The CaCl₂ in the mixture lies 10 meV per atom below a measured form, which is in space group Pnnm (COD 1011280).", "No moments survive from a start with parallel spins.", "The band gap is indirect, from the zone-boundary point k = (0, 0, 1.5) to the zone-boundary point k = (0, 0.5, 1). The least direct gap lies at a point near k = (0, 0.18, 0.34). Here k is in the reciprocal axes of the conventional cell.", "In r²SCAN+rVV10, a gap as narrow as this crystal's is often half the real one, or less."]}, "run_times": {"relaxation_and_ground_state": ["The learned potential PET-MAD, first guess at the structure, which DFT may not use (6 atoms): 9 s on 4 vCPUs (AMD EPYC).", "r²SCAN+rVV10 single point, 3 runs (6 atoms, 100 k-points): from 7 s (light settings) to 14 s (spin-polarised) on 4 vCPUs (Intel Xeon), summing to 31 s.", "r²SCAN+rVV10 relaxation, 2 runs (6 atoms, 338 k-points): 11 s (2 steps) and 28 s (8 steps) on 16 vCPUs (Intel Xeon).", "r²SCAN+rVV10 single point with band energies, 3 runs (6 atoms, 169 k-points): from 8 s (bands at 11 k-points) to 16 s (bands at 89 k-points) on 4 vCPUs (Intel Xeon), summing to 34 s.", "Together these used 15 vCPU-minutes."]}}